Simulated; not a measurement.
{"formula": "Ba3MgTa2O9", "space_group": "P-3m1", "property": "an insulator's quasiparticle gap, as photoemission measures it", "method": {"name": "a repeat of G₀W₀, starting from the crystal as relaxed in r²SCAN", "program": "VASP 6.6.1", "settings": {"start": "r²SCAN"}, "as_run": ["G₀W₀ was repeated only on a coarser k-mesh and with the smaller bases, with no estimate of the repeat's own error. The corrections for finer meshes and for the largest basis are our DFT code's in both results, and are unchecked."], "by_quantity": ["band gap, least direct gap: G₀W₀ from r²SCAN"], "the_first_calculation_in_general": "One step of many-body perturbation theory corrects a starting functional's band edges for screened exchange and correlation. Excitons, phonons and spin–orbit coupling, which usually lower absorption edges, are left out. Started from r²SCAN it averaged 0.1 eV above 24 simple solids' measured gaps, and started from HSE06 0.3, scattering by 0.2. From r²SCAN, shallow filled d levels left gaps too narrow, by 1.4 eV in CuCl and 0.5 in ZnO, probably partly because our basis is incomplete. Our DFT code calculates the quasiparticle levels. Our own scripts extrapolate them in plane waves and k-points, interpolate the corrections onto the crystal's denser bands, and for heavy atoms may estimate spin–orbit coupling from its effect in r²SCAN."}, "notes": ["VASP repeated G₀W₀ from r²SCAN on the ground state's structure, with its own PAW files, on 8 k-points. VASP also repeated the runs that extrapolate the basis, up to a cutoff of 165 eV in the screening, on a coarse mesh. The corrections for finer meshes and higher cutoffs are our DFT code's."], "caution": "Some of these results are doubtful; see the notes after them.", "structure": {"cell": {"a": 5.781, "c": 7.102}, "sites": [["Ba", "1a", 0, 0, 0], ["Ba", "2d", "1/3", "2/3", 0.3363], ["Mg", "1b", 0, 0, 0.5], ["Ta", "2d", "1/3", "2/3", 0.823], ["O", "3e", 0.5, 0, 0], ["O", "6i", 0.1719, 0.8281, 0.6752]], "relaxed_in": "r²SCAN", "starting_structure": "a measured one from the Crystallography Open Database"}, "values": {"band_gap_by_G₀W₀_from_r²SCAN_in_eV": 5.45, "least_direct_gap_by_G₀W₀_from_r²SCAN_in_eV": 5.69, "excess_of_the_least_direct_gap_over_the_band_gap_by_G₀W₀_from_r²SCAN_in_eV": 0.25}, "notes_on_the_results": {"notes": ["Band gap by G₀W₀: 5.45 eV with VASP's runs in place of those of our DFT code, against 5.43 from our DFT code alone. The least direct gap is 5.69 eV, against 5.67.", "G₀W₀ was repeated only on a coarser k-mesh and with the smaller bases, with no estimate of the repeat's own error. The corrections for finer meshes and for the largest basis are our DFT code's in both results, and are unchecked."]}, "run_times": {"this_calculation": ["VASP, G₀W₀@r²SCAN quasiparticle energies with their ground state, 3 runs (15 atoms, 2×2×2 k-mesh): from 6.6 min (560 bands, 105 eV screening cutoff) to 13 min (1,056 bands, 165 eV screening cutoff) on 16 vCPUs (AMD EPYC), summing to 27 min."]}}